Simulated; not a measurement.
{"formula": "RbBa2NpS5", "space_group": "Immm", "property": "relaxed structure and formation energy", "method": {"name": "r²SCAN+rVV10", "program": "dft", "known_error": "On compounds of Pa to Cm in our tests, with or without rVV10, it missed over 50 measured formation enthalpies by 0.07 to 0.08 eV per atom and 147 volumes by 2.2% on average."}, "notes": ["A learned potential took the relaxation's first steps, and DFT finished it. No distortion of lower symmetry was looked for, except any that an order of spins or orbitals brings, so the crystal may be unstable against one.", "The values with spin–orbit coupling rest on a further run, with no atom moved and the spins started along c. All the others leave it out. With Pa to Cm we haven't tested the coupling's effect on the formation energy against measurement, and it can differ much between functionals and between programs.", "The hull is built from a list of measured and predicted phases of these elements, in the same method. Most of those were relaxed by a learned potential and then loosely by DFT, which in a few left the potential's cell as it was.", "In our tests the cohesive energies of Th to Cm missed by up to 1 eV per atom.", "A label such as S1 counts that element's sites, in the structure's order.", "The formation energy is relative to bcc Rb, bcc Ba, α-Np and orthorhombic S₈.", "Our list of phases has no other structure of this formula, so none was compared.", "A partly filled 5f shell has several states in r²SCAN, and a calculation can end in one that is up to 0.1 eV per atom above the lowest, with another gap and another ranking of the magnetic orders.", "The moments on neptunium are the spins alone, without the orbital moment, which opposes the spin and is usually as large or larger. The real moments on neptunium, and their order, may be quite different, or they may vanish.", "Neptunium has no stable isotope, so this crystal is radioactive.", "Its two gaps alone don't show whether spin–orbit coupling has inverted the bands.", "With spin–orbit coupling a gap in r²SCAN+rVV10 is usually too narrow, unless the bands are inverted, so it needn't be nearer the real one than the gap without.", "r²SCAN+rVV10 can choose the wrong magnetic order, or give one to a crystal that really has none."], "caution": "Some of these results are doubtful; see the notes after them.", "values": {"formation_energy_eV_per_atom": -1.927, "energy_above_hull_meV_per_atom": 81, "cohesive_energy_eV_per_atom": 4.77, "band_gap_eV": 0.57, "gap_is_direct": false, "least_direct_gap_eV": 0.74, "density_g_per_cm3": 4.42, "volume_Å3_per_atom": 31.65, "magnetic_order": "antiferromagnetic", "kind_of_order_is_decided_in_this_method": false, "net_moment_μB_per_formula_unit": 0.0, "formation_energy_with_spin_orbit_eV_per_atom": -1.936, "band_gap_with_spin_orbit_eV": 0.31, "dimensions_of_bonding": 3, "is_polar": false, "nearest_neighbours_Å": {"Np–S": 2.57, "Ba–S": 3.09, "Rb–S": 3.76}, "neighbours": {"Rb": "10 S (2 at 3.76 and 8 at 3.78 Å)", "Ba": "7 S (2 at 3.09, 1 at 3.11 and 4 at 3.33 Å)", "Np": "6 S (2 at 2.57 and 4 at 2.60 Å) [NpS₆ octahedron, angles 85 to 95°]", "S1": "2 Np at 2.57 Å (180° apart), 2 Ba at 3.11 Å and 2 Rb at 3.76 Å", "S2": "1 Np at 2.60 Å, 3 Ba (1 at 3.09 and 2 at 3.33 Å) and 2 Rb at 3.78 Å"}, "lowest_mixture_of_other_formulas": [{"formula": "Ba4NpS6", "space_group": "R-3c", "share_of_atoms": 0.509, "formation_energy_eV_per_atom": -2.325, "structure_is_by_analogy": true}, {"formula": "Rb2NpS3", "space_group": "C2/m", "share_of_atoms": 0.278, "formation_energy_eV_per_atom": -1.73, "structure_is_from": "Alexandria"}, {"formula": "Ba2NpS6", "space_group": "P4_2/nmc", "share_of_atoms": 0.167, "formation_energy_eV_per_atom": -1.792, "structure_is_by_analogy": true}, {"formula": "Rb2S3", "space_group": "Cmc2_1", "share_of_atoms": 0.046, "formation_energy_eV_per_atom": -0.976, "structure_is_from": "the Materials Project"}], "energy_above_that_mixture_meV_per_atom": 81}, "structure": {"cell": {"a": 5.138, "b": 7.515, "c": 14.756}, "sites": [["Rb", "2a", 0, 0, 0], ["Ba", "4j", 0.5, 0, 0.2892], ["Np", "2c", 0.5, 0.5, 0], ["S", "2d", 0.5, 0, 0.5], ["S", "8l", 0, 0.2331, 0.3698]], "relaxed_in": "r²SCAN+rVV10", "before_relaxation": {"source": "a calculated one from the Alexandria database", "space_group": "Immm", "cell": {"a": 5.131, "b": 7.697, "c": 14.824}, "sites": [["Rb", "2a", 0, 0, 0], ["Ba", "4j", 0.5, 0, 0.2878], ["Np", "2c", 0.5, 0.5, 0], ["S", "2d", 0.5, 0, 0.5], ["S", "8l", 0, 0.2289, 0.37]]}}, "notes_on_the_results": {"notes": ["Through its 7 S, Ba shares faces with 2 Np, edges with 6 Ba, and corners with 1 Ba and 2 Np. Through its 6 S, Np shares faces with 4 Ba, and corners with 4 Ba and 2 Np (Np–S–Np 180°). That count leaves out Rb.", "The magnetic order is undecided, since the lowest states are too close to rank with confidence.", "Its gap is called direct or indirect in the zone of the magnetic cell, which is twice as large as the crystal's primitive cell and folds its bands. r²SCAN puts the filled 5f levels of neptunium too high and the empty ones too low, so the real gap may be much wider than r²SCAN's."]}, "run_times": {"relaxation_and_ground_state": ["The learned potential PET-OMat, first guess at the structure, which DFT may not use (9 atoms): 8 s on 4 vCPUs (AMD EPYC).", "r²SCAN+rVV10 single point, 8 runs: from 29 s (9 atoms, 48 k-points, spin-polarised, light settings) to 2.0 min (18 atoms, 24 k-points, spin-polarised, light settings) on 4 vCPUs, summing to 7.9 min.", "r²SCAN+rVV10 single point, 9 runs (spin-polarised): from 17 s (18 atoms, 36 k-points, light settings) to 10 min (36 atoms, 32 k-points, light settings) on 16 vCPUs, summing to 23 min.", "r²SCAN+rVV10 relaxation, 9 runs (spin-polarised): from 57 s (9 atoms, 135 k-points, 2 steps) to 18 min (18 atoms, 36 k-points, 6 steps) on 16 vCPUs, summing to 55 min.", "r²SCAN+rVV10 relaxation, 3 runs (18 atoms, spin-polarised): from 4.6 min (84 k-points, 2 steps) to 8.8 min (80 k-points, 7 steps) on 32 vCPUs (Intel Xeon), summing to 20 min.", "r²SCAN+rVV10 single point with band energies, 3 runs (18 atoms, spin-polarised): from 60 s (128 k-points, bands at 89 k-points) to 1.9 min (128 k-points, bands at 28 k-points) on 16 vCPUs, summing to 4.0 min.", "r²SCAN+rVV10+SOC single point with band energies, 2 runs (18 atoms, 25 k-points): 3.1 min (bands at 9 k-points) and 15 min (with a search for the band edges over many further k-points) on 16 vCPUs (AMD EPYC).", "Together these used 38 vCPU-hours."]}}